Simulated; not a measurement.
{"formula": "ZnAl2SeS3", "space_group": "P1", "property": "Raman spectrum", "method": {"name": "harmonic modes at Γ, from force constants, Born charges and Raman tensors by perturbation theory in r²SCAN, with Placzek's formula for a powder's areas at 532 nm and 300 K, off resonance", "program": "The DFT code, with our own scripts for the modes, their symmetries and their areas", "known_error": "In our tests on 40 insulators, half of 110 measured Raman lines were met within 1.4%, and nine in ten within 7%; the line of largest area was the one that is measured strongest in 8 of 10 crystals (whose spectra we took from memory), and no efficiency was set against a measured one."}, "notes": ["Strongest means of largest area. Widths aren't calculated, and a narrow line may stand taller.", "Only a few kinds of bond are examined in naming a mode's motion, so it may also stretch others.", "Stability away from Γ wasn't calculated.", "The remaining notes are on the crystal's structure and ground state.", "The gap in r²SCAN is typically 20 to 30% too narrow, by our tests."], "caution": "Some of these results are doubtful; see the notes after them.", "structure": {"cell": {"a": 5.372, "b": 5.39, "c": 6.426, "alpha": 113.88, "beta": 114.01, "gamma": 90.69}, "sites": [["Zn", "1a", 0, 0, 0], ["Al", "1a", 0.5086, 0.491, 0.0001], ["Al", "1a", 0.7641, 0.2562, 0.5094], ["Se", "1a", 0.3849, 0.8654, 0.2738], ["S", "1a", 0.1333, 0.1308, 0.7469], ["S", "1a", 0.6261, 0.6108, 0.747], ["S", "1a", 0.875, 0.3784, 0.2555]], "relaxed_in": "r²SCAN", "starting_structure": "a calculated one from the Open Quantum Materials Database"}, "values": {"lines_allowed_by_symmetry": 18, "strongest_line_cm-1": 221, "strongest_line_percent_of_area": 30, "strongest_line_efficiency_1e-9_per_cm_per_sr": 290, "total_efficiency_1e-9_per_cm_per_sr": 960, "lines": [{"frequency_cm-1": 102, "symmetry": "A", "area_percent_of_strongest": 21, "kinetic_energy_and_motion": "Zn 39%, Se 36%, S 18%"}, {"frequency_cm-1": 115, "symmetry": "A", "area_percent_of_strongest": 11, "kinetic_energy_and_motion": "Zn 43%, S 37%"}, {"frequency_cm-1": 122, "symmetry": "A", "area_percent_of_strongest": 8, "kinetic_energy_and_motion": "Zn 49%, Al 19%, S 18%"}, {"frequency_cm-1": 162, "symmetry": "A", "area_percent_of_strongest": 15, "kinetic_energy_and_motion": "S 35%, Al 30%, Se 27%"}, {"frequency_cm-1": 172, "symmetry": "A", "area_percent_of_strongest": 33, "kinetic_energy_and_motion": "S 39%, Al 24%, Se 23%"}, {"frequency_cm-1": 192, "symmetry": "A", "area_percent_of_strongest": 77, "kinetic_energy_and_motion": "S 64%, Al 25%"}, {"frequency_cm-1": 209, "symmetry": "A", "area_percent_of_strongest": 40, "kinetic_energy_and_motion": "Se 39%, S 32%, Zn 22%"}, {"frequency_cm-1": 221, "symmetry": "A", "area_percent_of_strongest": 100, "kinetic_energy_and_motion": "S 69%, Se 15%"}, {"frequency_cm-1": 266, "symmetry": "A", "area_percent_of_strongest": 2, "kinetic_energy_and_motion": "S 67%, Zn 23%; stretches Zn–S"}, {"frequency_cm-1": 283, "symmetry": "A", "area_percent_of_strongest": 7, "kinetic_energy_and_motion": "S 65%; stretches Zn–S"}, {"frequency_cm-1": 308, "symmetry": "A", "area_percent_of_strongest": 8, "kinetic_energy_and_motion": "S 72%, Al 15%; stretches Zn–S"}, {"frequency_cm-1": 313, "symmetry": "A", "area_percent_of_strongest": 4, "kinetic_energy_and_motion": "S 51%, Al 29%, Se 19%"}, {"frequency_cm-1": 390, "symmetry": "A", "area_percent_of_strongest": "<1", "kinetic_energy_and_motion": "Al 73%, S 22%"}, {"frequency_cm-1": 393, "symmetry": "A", "area_percent_of_strongest": 2, "kinetic_energy_and_motion": "S 59%, Al 39%; stretches Al–S"}, {"frequency_cm-1": 420, "symmetry": "A", "area_percent_of_strongest": 1, "kinetic_energy_and_motion": "Al 59%, S 41%; stretches Al–S"}, {"frequency_cm-1": 434, "symmetry": "A", "area_percent_of_strongest": "<1", "kinetic_energy_and_motion": "Al 66%, S 33%; stretches Al–S"}, {"frequency_cm-1": 437, "symmetry": "A", "area_percent_of_strongest": "<1", "kinetic_energy_and_motion": "Al 57%, S 42%; stretches Al–S"}, {"frequency_cm-1": 440, "symmetry": "A", "area_percent_of_strongest": "<1", "kinetic_energy_and_motion": "Al 62%, S 38%; stretches Al–S"}], "optical_modes_by_where_symmetry_allows_them": {"Raman and infrared": "18A"}, "mean_electronic_permittivity": 4.96}, "ground_state": {"method": "r²SCAN", "program": "dft", "energy_above_hull_meV_per_atom": 8, "magnetic_order": "none"}, "notes_on_the_results": {"notes": ["The line at 192 cm⁻¹ is 77% as strong as the strongest, so the calculation's error could make them change places.", "In the vibration at 221 cm⁻¹, with the largest move of an atom taken as 0.1 Å, the first-order changes of length include +0.02 to +0.03 Å for Al–S (2.26 to 2.27 Å long), +0.04 Å for Zn–S (2.35 to 2.36 Å long), +0.03 to +0.04 Å for Al–Se (2.38 to 2.39 Å long) and −0.08 Å for Zn–Se (2.45 Å long).", "For the three strongest lines, the sites with at least 15% of the kinetic energy are: S2 (31%), S1 (28%) and Se (15%) in the A line at 221 cm⁻¹; S3 (48%) in the A line at 192 cm⁻¹; Se (39%), Zn (22%) and S2 (16%) in the A line at 209 cm⁻¹. An element's sites are numbered in the structure's order.", "Polar modes are given at their transverse frequencies, with only the Raman area that is scattered within about 15 cm⁻¹ of those. Their longitudinal and oblique waves scatter at other frequencies, up to 495 cm⁻¹, and are left out of the lines, the total and the shares."]}, "run_times": {"this_property": ["r²SCAN DFPT Γ-point phonons, permittivity and Born charges with their ground state (7 atoms, 72 k-points, further k-points of its own for the field's response): 20 s on 16 vCPUs (AMD EPYC).", "r²SCAN DFPT Raman tensors and χ⁽²⁾ with their ground state (7 atoms, 3×3×3 k-mesh, 294-point k-mesh for the density and further k-points of its own for the field's response): 50 s on 16 vCPUs (AMD EPYC).", "Together these used 19 vCPU-minutes."]}}